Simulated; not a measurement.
{"formula": "BaPdTe", "space_group": "P6_3/mmc", "property": "refractive index and optical absorption", "method": {"name": "r²SCAN+rVV10 by independent particles, moved to HSE06's gap, without excitons, local fields, phonons or spin–orbit coupling", "program": "dft", "known_error": "In our tests on 54 crystals with direct gaps over 1.2 eV, it missed the refractive index measured below the gap by 3% on average, while Abbe numbers were about a quarter too high, and absorption near the edge was often only half the measured."}, "notes": ["The onsets share the error of HSE06's gap. In our tests on nine compounds of Pd, Pt or Ir without moments, none an oxide, fluoride or chloride, HSE06 missed the measured gap by 0.3 eV on average, either way.", "The remaining notes are on the crystal's structure and ground state.", "Without spin–orbit coupling, a narrow gap in r²SCAN+rVV10 of a compound of Sb, Te, Hg or Tl can be too wide as well as too narrow."], "caution": "Some of these results are doubtful; see the notes after them.", "structure": {"cell": {"a": 4.705, "c": 9.022}, "sites": [["Ba", "2a", 0, 0, 0], ["Pd", "2c", "1/3", "2/3", 0.25], ["Te", "2d", "1/3", "2/3", 0.75]], "relaxed_in": "r²SCAN+rVV10", "starting_structure": "a calculated one from the Alexandria database"}, "values": {"refractive_index_at_long_wavelengths": 3.19, "electronic_permittivity": 10.2, "refractive_index_at_589_nm": 3.84, "refractive_index_at_589_nm_by_polarisation": {"across c": 4.09, "along c": 3.33}, "birefringence_at_long_wavelengths": 0.544, "birefringence_at_589_nm": 0.754, "abbe_number": null, "onset_of_direct_absorption_at_1_per_μm_eV": 0.86, "onset_above_band_gap_eV": 0.21, "onset_of_direct_absorption_at_10_per_μm_eV": 2.07, "direct_absorption_at_589_nm_per_μm": 11, "efficiency_of_an_ideal_solar_cell_0.5_μm_thick_by_direct_absorption_percent": 17.4}, "ground_state": {"method": "r²SCAN+rVV10", "program": "dft", "energy_above_hull_meV_per_atom": 48, "magnetic_order": "none"}, "notes_on_the_results": {"notes": ["Every transition is moved up by 0.43 eV, which makes the least direct gap 0.83 eV, as in HSE06. The band gap in HSE06 is 0.65 eV, and without phonons nothing is absorbed between the two.", "The transition across r²SCAN+rVV10's least direct gap, at Γ, is allowed: its Kane energy 2|p|²/m is 3.36 eV, as a mean over polarisations (5.0 across c and 0.00 along c). That is summed over the 2 transitions within about 0.03 eV of the lowest.", "Some polarisation reaches 1 per μm at 0.84 eV, and at 2.46 eV all of them do, a spread of 1.61 eV. By axis, it is first reached at 0.84 eV across c and 2.46 eV along c.", "Up to 8 eV, the mean ε₂, smoothed by 0.1 eV, has peaks of 17 at 2.8 eV, 6.4 at 5.3 eV and 8.4 at 6.9 eV.", "Light of 589 nm lies above the direct gap, so the index there is the real part of a complex one, which we haven't tested and which can change fast with the wavelength. The mean index rises by 0.5636 from 656 to 486 nm, for an Abbe number of 5.0, which doesn't count, since the crystal absorbs at or near those wavelengths.", "Sunlight (AM1.5G) offers 61.1 mA/cm² above the band gap of 0.65 eV, of which a film 500 nm thick on a mirror, with no reflection at its front, absorbs 50.6 by direct transitions. With only the radiative loss of a perfect absorber with that gap, a film's efficiency would be 17.4%. That is as uncertain as the absorption near the edge.", "The shift exceeds the gap that it corrects, so the strength of the absorption near the edge is uncertain. If p, d or f levels of Te form a band edge, spin–orbit coupling mixes them, which can shrink the spread between polarisations.", "Spin–orbit coupling, which is left out, narrows the least direct gap by 0.09 eV, and may move the onsets by as much."]}, "run_times": {"this_property": ["HSE06 single point with band energies, 2 runs (6 atoms, 108 k-points): 21 s (bands at 2 k-points) and 22 s (bands at 3 k-points) on 16 vCPUs (AMD EPYC).", "HSE06 single point (6 atoms, 108 k-points): 14 s on 16 vCPUs (AMD EPYC).", "r²SCAN+rVV10 single point with independent-particle optics (6 atoms, 256 k-points, 96 bands, k·p interpolation between the k-points): 52 s on 4 vCPUs (AMD EPYC).", "r²SCAN+rVV10 single point with independent-particle optics (6 atoms, 256 k-points, 1 k-point for the optics, 29 empty bands): 18 s on 4 vCPUs (AMD EPYC).", "Together these used 20 vCPU-minutes."]}}